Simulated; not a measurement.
{"formula": "Ta3N5", "space_group": "Cmcm", "property": "the band gap in LAK, TASK, mTASK or HLE17, semilocal stand-ins for a hybrid", "method": {"name": "a meta-GGA made for gaps, starting from the crystal as relaxed in r²SCAN", "program": "VASP 6.6.1", "settings": {"functional": "mTASK"}, "run_in": "mTASK", "in_general": "Each meta-GGA is self-consistent on the ground state's structure and magnetic order, without spin–orbit coupling. In our tests against measured gaps, mean errors for s–p semiconductors and wide-gap insulators were: TASK +0.1 and −0.5 eV, mTASK +0.4 and +0.5, LAK −0.2 and −2.4, HLE17 −0.3 and −1.7, and r²SCAN −0.6 and −2.5. All were low for oxides with empty d shells, and TASK averaged −0.7 in oxides and fluorides. VASP gives the levels, and our own scripts find the band edges. Any check in GPAW calls Libxc through a wrapper of our own for LAK and HLE17, and makes some of its PAW files afresh."}, "structure": {"cell": {"a": 3.873, "b": 10.261, "c": 10.296}, "sites": [["Ta", "4c", 0, 0.1968, 0.25], ["Ta", "8f", 0, 0.1333, 0.56], ["N", "4c", 0, 0.763, 0.25], ["N", "8f", 0, 0.047, 0.1188], ["N", "8f", 0, 0.3079, 0.0741]], "relaxed_in": "r²SCAN", "starting_structure": "a measured one from the Crystallography Open Database"}, "values": {"band_gap_in_mTASK_in_eV": 1.98, "excess_of_the_least_direct_gap_over_the_band_gap_in_mTASK_in_eV": 0.23}, "notes_on_the_results": {"notes": ["Band gap in mTASK, by VASP, on the structure that r²SCAN gave: 1.98 eV, indirect, from a point near k = (0.29, 0, 0) to the zone-boundary point k = (0, 1, 0). The least direct gap is 2.20 eV, at a point near k = (0, 0.35, 0). Here k is in the reciprocal axes of the conventional cell.", "Band gap in r²SCAN itself, by our DFT code in the ground state: 1.60 eV, indirect, from a point near k = (0.29, 0, 0) to the zone-boundary point k = (0, 1, 0)."]}, "run_times": {"this_calculation": ["VASP, mTASK ground state and band-edge search (16 atoms, 48 k-points): 3.4 min on 16 vCPUs (AMD EPYC)."]}}